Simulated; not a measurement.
{"subject": "Diffusion of the Al interstitial along the coincidence interface of Al-terminated θ-CuAl2(001) with Ta-terminated WC-type TaN(0001)", "series": ["Interstitials diffusing along the coincidence interface of Al-terminated θ-CuAl2(001) with Ta-terminated WC-type TaN(0001), in which the moving element changes", "Diffusion of the Al interstitial along interfaces of CuAl2 (θ phase), in which the liner or cap changes"], "method": "Plane-wave PAW r²SCAN, at a cutoff of 510 eV, with no spin–orbit coupling, zero-point energy, tunnelling or entropy. The periodic cell has 198 sites and one defect, 8.5 Å from its images. Its size is fixed, as are the atoms at its second interface, 13.0 Å away through the CuAl2 and 11.0 Å on the other side. The perfect crystal's cell has 96 sites, and meshes that are about as dense. A learned potential proposed the defect's forms and the hops between them, some of several atoms at once, from 4.5 Å into the CuAl2, where heights are negative, to 1.0 Å beyond the interface. An optimiser of ours then relaxed on r²SCAN's forces the forms that might be lowest, and the forms and saddles of the lowest routes, aiming at 0.03 eV/Å, on 4 k-points and with a Gaussian smearing of 0.25 eV. Those runs had no spin. Hops in which atoms pass from site to site in a ring round the cell, or that take an antisite about half its width from the rest of the defect, were left out. Each relaxed hop was traced from end to end, in steps that move no atom by more than about 1 Å, so a short one may have no points but its ends and its top. No frequencies were calculated. Each energy is a single point on 22 k-points, with a search for lower electronic states, extrapolated from a smearing of 0.15 eV. There the program solves a few k-points and interpolates to the rest, and the search's trials take a coarser mesh. The other methods are such single points on r²SCAN's deciding structures, on 22 k-points, scaled to their own volume of CuAl2: PBEsol (480 eV, lengths × 1.0011) and RPBE (480 eV, lengths × 1.0199). Lengths, charges and moments are r²SCAN's. A route is a chain of hops that carries the defect on without end, at least partly along the named direction, and its migration barrier is its highest point over that defect's lowest form. Forms with Al on the other element's site, beside an extra atom of that, were sought too, and a barrier counts from one if it's lowest. Hops to them weren't sought systematically, though any that turned up count, and that atom wasn't followed away. The clean interface has the crystal's composition, and a strongly bound defect may mean that a real one doesn't. Each migration barrier counts from the lowest state in its own cell, so where the interface binds the mover it can have a higher one than the crystal and still carry more.", "known_errors": "In random cases without a gap, a second search, twice as hard and on another potential, changed the easiest direction's value by 0.03 eV on average (2% of the mean value), and by over 0.1 eV in 4 of 32, and the other direction's by 0.02 eV on average (1% of the mean value), and by over 0.1 eV in 3 of 32. In tests, mostly of metals' grain boundaries, a new search in a cell of about twice the area changed the easiest direction's value by 0.15 eV on average (8% of the mean value), and by over 0.1 eV in 7 of 12, and the other direction's by 0.13 eV on average (6% of the mean value), and by over 0.1 eV in 3 of 11. One ordered boundary or interface at 0 K isn't a real one, which is more disordered and has many routes.", "lab_check": "This sort missed its lab check, of activation energies along wires' interfaces. Differences between liners or caps were off by 0.39 eV, or 128% of their measured size. Real liners and caps are often amorphous, and ours are crystals.", "clean_interface": {"method": "r²SCAN", "surface_cells_of_wire_and_partner": [3, 15], "angle_between_their_shortest_lattice_vectors_deg": 15.0, "wire_strain_percent": 0, "partner_principal_strains_percent": [0.1, -3.7], "wire_thickness_A": 13.0, "partner_thickness_A": 11.0, "wire_atoms_in_a_full_layer": 18, "wire_atoms_added_at_the_interface": 3, "wires_outer_layers": [{"atoms": 15, "spacing_from_the_partners_first_layer_A": 2.29}], "pairs_across_the_interface": {"Al-N": {"shortest_A": 3.65}, "Al-Ta": {"shortest_A": 2.73, "within_3.49_A": {"pairs_per_nm2": 41.7, "mean_A": 2.83}}, "Cu-Ta": {"shortest_A": 4.0}}, "work_of_parting_one_layer_within_the_wire_J_m2": 2.36, "found_by": "learned potentials' searches over translations and the number of the wire's formula units, with the lowest forms relaxed in r²SCAN. The orientation and termination were chosen, and the interface was kept sharp.", "antisites": "Unlike atoms of the wire have changed places beside the clean interface, so some may lie on the other element's sites. Sites here are named by their atoms in the clean cell. So a guest or vacancy in such an atom's place is really on the other sublattice, and its binding includes that antisite's removal, while the other element in its place restores the crystal's order."}, "doubts": ["Some of these results are doubtful; see the notes after them."], "in_the_perfect_crystal": [{"defect": "the Al interstitial", "searched": {"PET-MAD": {"starts": 116, "forms": 3, "paths": 292}, "r²SCAN": {"forms": 4, "paths": 1, "further_tops_looked_at": 4}}, "forms": [{"form": "A", "antisites": ["Al on Cu"], "atoms_between_sites": ["Cu"], "Al_atom_farthest_off_a_site": {"neighbours_A": {"Cu": [2.37, 2.39, 2.44], "Al": [2.65, 2.68, 2.69, 2.7, 2.71, 2.71, 2.74, 2.85]}, "next_atom_beyond_those_A": 4.1, "Voronoi_volume_A3": 13.2, "from_the_nearest_Al_site_A": 2.45}, "host_atoms_well_off_their_sites": 2, "over_the_lowest_form_eV": {"r²SCAN": 0.0}}, {"form": "B", "antisites": ["Al on Cu"], "atoms_between_sites": ["Cu"], "Al_atom_farthest_off_a_site": {"neighbours_A": {"Cu": [2.37, 2.4], "Al": [2.59, 2.64, 2.66, 2.66, 2.66, 2.68, 2.69, 2.69]}, "next_atom_beyond_those_A": 3.66, "Voronoi_volume_A3": 13.4, "from_the_nearest_Al_site_A": 2.54}, "host_atoms_well_off_their_sites": 2, "over_the_lowest_form_eV": {"r²SCAN": 0.32}}, {"form": "C", "antisites": ["Al on Cu"], "atoms_between_sites": ["Cu"], "Al_atom_farthest_off_a_site": {"neighbours_A": {"Cu": [2.37, 2.38], "Al": [2.65, 2.65, 2.66, 2.66, 2.67, 2.67, 2.68, 2.68]}, "next_atom_beyond_those_A": 4.15, "Voronoi_volume_A3": 13.3, "from_the_nearest_Al_site_A": 2.53}, "host_atoms_well_off_their_sites": 2, "over_the_lowest_form_eV": {"r²SCAN": 0.34}}, {"form": "D", "atoms_between_sites": ["Al", "Al", "Al"], "Al_atom_farthest_off_a_site": {"neighbours_A": {"Al": [2.42, 2.42, 2.47, 2.65, 2.65], "Cu": [2.63, 2.63, 2.63, 2.63]}, "next_atom_beyond_those_A": 3.32, "Voronoi_volume_A3": 14.3, "from_the_nearest_Al_site_A": 1.67}, "host_atoms_well_off_their_sites": 1, "over_the_lowest_form_eV": {"r²SCAN": 0.69}}], "main_hops": [{"hop": 1, "between_forms": ["D", "D"], "atoms_that_move_A": [["Al", 1.26], ["Al", 1.12]], "Al_at_the_top": {"neighbours_A": {"Al": [2.44, 2.46, 2.66, 2.71, 2.71], "Cu": [2.66, 2.66]}, "next_atom_beyond_those_A": 3.01, "Voronoi_volume_A3": 15.6}, "top_over_its_two_ends_eV": {"r²SCAN": [0.2, 0.2]}, "top_over_the_lowest_form_eV": {"r²SCAN": 0.89}}], "lowest_route_in_any_direction": {"hops_in_a_repeat": 2, "repeat_A": 6.0, "highest_hop": 1, "migration_barrier_eV": {"r²SCAN": 0.89, "PBEsol": 0.87, "RPBE": 0.72}}}], "at_the_interface": [{"defect": "the Al interstitial", "searched": {"PET-MAD": {"starts": 396, "forms": 34, "paths": 265}, "r²SCAN": {"forms": 7, "paths": 4, "further_tops_looked_at": 18}}, "forms": [{"form": "A", "antisites": ["Al on Cu"], "atoms_between_sites": ["Cu"], "Al_atom_farthest_off_a_site": {"height_A": -3.45, "neighbours_A": {"Cu": [2.47, 2.59, 2.8, 3.04], "Al": [2.58, 2.59, 2.7, 2.83, 2.9, 2.91, 3.07, 3.17]}, "next_atom_beyond_those_A": 3.69, "Voronoi_volume_A3": 15.6, "from_the_nearest_Al_site_A": 2.42}, "host_atoms_well_off_their_sites": 2, "over_the_lowest_form_eV": {"r²SCAN": 0.0}}, {"form": "B", "antisites": ["Al on Cu"], "atoms_between_sites": ["Al", "Al", "Al", "Al", "Cu", "Cu"], "Al_atom_farthest_off_a_site": {"height_A": -3.52, "neighbours_A": {"Cu": [2.45, 2.51, 2.86], "Al": [2.56, 2.61, 2.64, 2.88, 3.03]}, "next_atom_beyond_those_A": 3.15, "Voronoi_volume_A3": 16.5, "from_the_nearest_Al_site_A": 2.39}, "host_atoms_well_off_their_sites": 6, "over_the_lowest_form_eV": {"r²SCAN": 0.14}}, {"form": "C", "atoms_between_sites": ["Al", "Al", "Al", "Al", "Cu"], "Al_atom_farthest_off_a_site": {"height_A": -4.19, "neighbours_A": {"Cu": [2.39, 2.56, 2.63, 2.65, 2.69], "Al": [2.57, 2.59, 2.65, 2.68, 3.05, 3.19]}, "next_atom_beyond_those_A": 3.71, "Voronoi_volume_A3": 14.5, "from_the_nearest_Al_site_A": 1.59}, "host_atoms_well_off_their_sites": 4, "over_the_lowest_form_eV": {"r²SCAN": 0.27}}, {"form": "D", "atoms_between_sites": ["Al", "Al"], "Al_atom_farthest_off_a_site": {"height_A": -3.25, "neighbours_A": {"Cu": [2.44, 2.51, 2.55], "Al": [2.5, 2.54, 2.57, 2.76, 2.82, 3.08]}, "next_atom_beyond_those_A": 3.29, "Voronoi_volume_A3": 14.9, "from_the_nearest_Al_site_A": 1.44}, "host_atoms_well_off_their_sites": 2, "over_the_lowest_form_eV": {"r²SCAN": 0.41}}, {"form": "E", "atoms_between_sites": ["Al", "Al"], "Al_atom_farthest_off_a_site": {"height_A": -3.14, "neighbours_A": {"Cu": [2.38, 2.8, 2.88], "Al": [2.49, 2.54, 2.59, 2.66, 2.68, 2.75]}, "next_atom_beyond_those_A": 3.21, "Voronoi_volume_A3": 14.8, "from_the_nearest_Al_site_A": 1.65}, "host_atoms_well_off_their_sites": 1, "over_the_lowest_form_eV": {"r²SCAN": 0.59}}, {"form": "F", "atoms_between_sites": ["Al", "Al"], "Al_atom_farthest_off_a_site": {"height_A": -3.14, "neighbours_A": {"Cu": [2.38, 2.78, 2.93], "Al": [2.49, 2.54, 2.59, 2.66, 2.67, 2.74]}, "next_atom_beyond_those_A": 3.23, "Voronoi_volume_A3": 14.8, "from_the_nearest_Al_site_A": 1.65}, "host_atoms_well_off_their_sites": 1, "over_the_lowest_form_eV": {"r²SCAN": 0.59}}], "main_hops": [{"hop": 1, "between_forms": ["C", "D"], "atoms_that_move_A": [["Al", 1.16], ["Al", 0.91]], "Al_at_the_top": {"height_A": -4.28, "neighbours_A": {"Cu": [2.45, 2.53, 2.58], "Al": [2.5, 2.65, 2.68, 2.83, 2.89, 2.9, 3.1, 3.13]}, "next_atom_beyond_those_A": 3.59, "Voronoi_volume_A3": 15.5}, "top": "Its higher end, as no barrier was found between the two.", "top_over_its_two_ends_eV": {"r²SCAN": [0.14, 0.0]}, "top_over_the_lowest_form_eV": {"r²SCAN": 0.41}}, {"hop": 2, "between_forms": ["F", "C"], "atoms_that_move_A": [["Al", 1.68], ["Al", 1.42], ["Cu", 0.88], ["Al", 0.81]], "Al_at_the_top": {"height_A": -4.54, "neighbours_A": {"Al": [2.49, 2.58, 2.61, 2.76, 2.8, 2.86], "Cu": [2.52, 2.56, 2.81]}, "next_atom_beyond_those_A": 3.26, "Voronoi_volume_A3": 15.7}, "top": "Its higher end, as no barrier was found between the two.", "top_over_its_two_ends_eV": {"r²SCAN": [0.0, 0.32]}, "top_over_the_lowest_form_eV": {"r²SCAN": 0.59}}, {"hop": 3, "between_forms": ["D", "F"], "atoms_that_move_A": [["Al", 2.2], ["Al", 1.29]], "Al_at_the_top": {"height_A": -3.11, "neighbours_A": {"Cu": [2.35, 2.55], "Al": [2.39, 2.4, 2.74, 2.79, 2.88]}, "next_atom_beyond_those_A": 3.21, "Voronoi_volume_A3": 15.8}, "top_over_its_two_ends_eV": {"r²SCAN": [0.6, 0.42]}, "top_over_the_lowest_form_eV": {"r²SCAN": 1.01}}], "lowest_route_along_[010]": {"hops_in_a_repeat": 3, "repeat_A": {"[010]": 6.0, "[-100]": 6.0}, "highest_hop": 3, "migration_barrier_eV": {"r²SCAN": 1.01, "PBEsol": 0.94, "RPBE": 0.79}}, "lowest_route_along_[-100]": {"hops_in_a_repeat": 3, "repeat_A": {"[010]": 6.0, "[-100]": 6.0}, "highest_hop": 3, "migration_barrier_eV": {"r²SCAN": 1.01, "PBEsol": 0.94, "RPBE": 0.79}}}], "result": {"in the perfect crystal": {"migration_barrier_eV": {"r²SCAN": 0.89, "PBEsol": 0.87, "RPBE": 0.72}}, "along [010]": {"migration_barrier_eV": {"r²SCAN": 1.01, "PBEsol": 0.94, "RPBE": 0.79}}, "along [-100]": {"migration_barrier_eV": {"r²SCAN": 1.01, "PBEsol": 0.94, "RPBE": 0.79}}, "segregation_energy_eV_negative_if_bound": {"r²SCAN": -1.31, "PBEsol": -1.39, "RPBE": -1.24}, "easiest_top_over_the_lowest_state_in_the_perfect_crystal_eV": {"r²SCAN": -0.3, "PBEsol": -0.45, "RPBE": -0.46}, "easiest_direction_less_the_perfect_crystal_eV": {"r²SCAN": 0.12, "PBEsol": 0.07, "RPBE": 0.07}, "agreement": "The methods agree on the sign. In r²SCAN, PBEsol and RPBE the migration barrier is higher along the interface. They span 0.05 eV, or 42% of the largest.", "with_the_segregation_energy_counted": {"about": "That difference plus the segregation energy is the change in the activation energy of the flux that this defect carries, while it's dilute and in equilibrium with the perfect crystal. A strongly bound one soon fills its sites, and then gains less. Another defect may carry more.", "easiest_direction_less_the_perfect_crystal_eV": {"r²SCAN": -1.19, "PBEsol": -1.32, "RPBE": -1.18}, "agreement": "The methods agree on the sign. In r²SCAN, PBEsol and RPBE that flux has a lower activation energy along the interface. They span 0.14 eV, or 11% of the largest."}, "log10_rates": {"about": "The common logarithm of (kT/h) exp(−E/kT), per second, with that migration barrier as E. The prefactor is assumed, and entropies and correlation are left out, so it may be off by a few powers of ten. It's for a defect that is already there.", "at_100_C": {"easiest direction": {"r²SCAN": -0.8, "PBEsol": 0.2, "RPBE": 2.2, "spread": 3.0}, "perfect crystal": {"r²SCAN": 0.9, "PBEsol": 1.1, "RPBE": 3.2, "spread": 2.3}}, "at_400_C": {"easiest direction": {"r²SCAN": 5.6, "PBEsol": 6.1, "RPBE": 7.2, "spread": 1.6}, "perfect crystal": {"r²SCAN": 6.5, "PBEsol": 6.6, "RPBE": 7.8, "spread": 1.3}}}}, "structures": {"of": "the Al interstitial, at the interface, relaxed in r²SCAN", "cell_A": [[6.0007, 6.0007, 0.0], [-12.0015, 6.0007, 0.0], [-0.9272, -0.064, 23.9931]], "interface_at_z_A": 12.0, "symbols": "Cu Cu Cu Cu Cu Cu N N N N N N N N N N N N N N N Ta Ta Ta Ta Ta Ta Ta Ta Ta Ta Ta Ta Ta Ta Ta Al Al Al Al Al Al Al Al Al Al Al Al Cu Cu Cu Cu Cu Cu Cu Cu Cu Cu Cu Cu Cu Cu Cu Cu Cu Cu Cu Cu Cu Cu Cu Cu Ta Ta Ta Ta Ta Ta Ta Ta Ta Ta Ta Ta Ta Ta Ta N N N N N N N N N N N N N N N Ta Ta Ta Ta Ta Ta Ta Ta Ta Ta Ta Ta Ta Ta Ta N N N N N N N N N N N N N N N Ta Ta Ta Ta Ta Ta Ta Ta Ta Ta Ta Ta Ta Ta Ta Cu Al Al Al Al Al Al Al Al Al Al Al Al Al Al Al Al Al Al Al Al Al Al Al Al Al Al Al Al Al Al Al Al Al Al Al Al Al Al Al Al Al Al Al Al Al Al Al Al Al Al Al", "lowest_form_A": [[-6.84, 4.75, 23.86], [-3.06, 8.53, 23.86], [-11.8, 5.64, 23.96], [-9.94, 7.49, 23.96], [0.02, 4.35, 0.05], [-1.68, 2.67, 0.04], [0.07, 7.65, 20.4], [0.88, 4.84, 20.41], [-2.72, 8.46, 20.39], [-1.93, 5.66, 20.37], [-1.14, 2.86, 20.42], [-5.54, 9.25, 20.35], [-4.74, 6.47, 20.36], [-3.93, 3.65, 20.37], [2.88, 6.84, 20.41], [-8.33, 10.06, 20.38], [-7.52, 7.26, 20.35], [-6.74, 4.45, 20.39], [-10.32, 8.06, 20.36], [-9.53, 5.26, 20.32], [-12.33, 6.05, 20.37], [-4.31, 2.05, 21.84], [2.48, 5.23, 21.94], [-1.12, 8.83, 21.93], [-0.34, 6.02, 21.84], [0.49, 3.23, 21.89], [-3.97, 9.68, 21.79], [-3.15, 6.85, 21.8], [-2.37, 4.08, 21.85], [-1.52, 1.22, 21.89], [-6.73, 10.42, 21.82], [-5.95, 7.66, 21.87], [-5.14, 4.86, 21.81], [-8.71, 8.44, 21.81], [-7.97, 5.68, 21.79], [-10.72, 6.43, 21.77], [-3.83, 6.52, 0.21], [-0.23, 8.9, 1.35], [-1.0, 6.49, 0.24], [-4.47, 9.22, 0.33], [-8.41, 5.08, 0.23], [-7.11, 9.76, 0.19], [-6.54, 7.14, 0.32], [2.37, 4.18, 0.43], [1.74, 6.92, 0.22], [0.64, 2.03, 0.43], [4.48, 6.3, 0.42], [-3.81, 3.68, 0.26], [-2.59, 8.1, 2.08], [-5.34, 5.35, 2.05], [-8.22, 8.47, 1.93], [-5.77, 10.9, 1.92], [-2.86, 2.05, 1.94], [0.62, 5.52, 1.99], [-5.54, 5.29, 4.41], [-2.53, 8.26, 4.46], [-5.45, 11.34, 4.23], [-8.55, 8.17, 4.25], [0.46, 5.26, 4.39], [-2.44, 2.35, 4.26], [-2.57, 8.33, 6.92], [-5.38, 5.28, 6.78], [-8.48, 8.2, 6.64], [-5.54, 11.36, 6.64], [-2.45, 2.43, 6.66], [0.58, 5.27, 6.82], [-5.31, 4.98, 9.15], [-3.48, 9.68, 8.96], [-5.46, 11.06, 8.99], [-8.66, 8.29, 9.1], [-2.63, 2.38, 8.97], [-5.14, 0.33, 9.0], [-4.34, 2.04, 13.12], [2.47, 5.23, 13.12], [-1.14, 8.83, 13.13], [-0.34, 6.03, 13.17], [0.47, 3.22, 13.13], [-3.93, 9.63, 13.14], [-3.14, 6.82, 13.16], [-2.34, 4.04, 13.13], [-1.54, 1.23, 13.14], [-6.73, 10.43, 13.12], [-5.94, 7.65, 13.12], [-5.14, 4.83, 13.14], [-8.73, 8.44, 13.15], [-7.93, 5.63, 13.1], [-10.73, 6.43, 13.13], [0.06, 7.65, 14.61], [0.87, 4.84, 14.6], [-2.74, 8.44, 14.61], [-1.94, 5.65, 14.62], [-1.14, 2.85, 14.6], [-5.54, 9.25, 14.59], [-4.75, 6.45, 14.6], [-3.94, 3.65, 14.6], [2.85, 6.84, 14.6], [-8.34, 10.05, 14.6], [-7.54, 7.25, 14.59], [-6.74, 4.44, 14.6], [-10.34, 8.05, 14.6], [-9.54, 5.25, 14.59], [-12.34, 6.05, 14.59], [-4.34, 2.04, 16.04], [2.46, 5.24, 16.04], [-1.13, 8.84, 16.04], [-0.33, 6.04, 16.05], [0.46, 3.24, 16.04], [-3.93, 9.64, 16.03], [-3.13, 6.84, 16.04], [-2.34, 4.04, 16.05], [-1.54, 1.24, 16.04], [-6.74, 10.45, 16.03], [-5.94, 7.64, 16.03], [-5.14, 4.84, 16.04], [-8.74, 8.45, 16.03], [-7.94, 5.64, 16.02], [-10.74, 6.45, 16.03], [0.07, 7.65, 17.5], [0.87, 4.85, 17.5], [-2.73, 8.45, 17.49], [-1.93, 5.65, 17.5], [-1.14, 2.85, 17.5], [-5.54, 9.25, 17.48], [-4.74, 6.45, 17.48], [-3.94, 3.64, 17.49], [2.86, 6.85, 17.5], [-8.34, 10.05, 17.48], [-7.54, 7.25, 17.47], [-6.74, 4.44, 17.49], [-10.34, 8.06, 17.48], [-9.54, 5.25, 17.47], [-12.34, 6.05, 17.48], [-4.33, 2.04, 18.95], [2.47, 5.25, 18.96], [-1.13, 8.85, 18.96], [-0.33, 6.05, 18.95], [0.47, 3.25, 18.96], [-3.93, 9.65, 18.92], [-3.13, 6.85, 18.94], [-2.33, 4.05, 18.95], [-1.53, 1.25, 18.96], [-6.73, 10.45, 18.93], [-5.93, 7.65, 18.93], [-5.13, 4.85, 18.93], [-8.73, 8.45, 18.93], [-7.93, 5.65, 18.92], [-10.73, 6.45, 18.92], [-5.26, 9.0, 7.41], [-7.71, 4.44, 3.24], [-3.26, 6.06, 3.29], [-4.58, 3.23, 3.32], [-6.44, 7.3, 3.25], [-7.68, 10.41, 3.26], [-9.66, 6.38, 2.5], [-4.49, 9.24, 3.25], [-0.55, 1.24, 2.95], [-1.36, 4.04, 2.42], [2.51, 6.22, 3.33], [1.47, 3.26, 3.04], [-0.51, 7.3, 3.4], [-4.61, 7.38, 5.53], [-6.5, 3.23, 5.57], [-1.56, 6.24, 5.7], [-3.53, 10.27, 5.66], [-10.55, 7.31, 5.42], [-6.53, 9.29, 5.36], [-7.6, 6.12, 5.6], [2.58, 4.3, 5.5], [1.45, 7.35, 5.54], [-0.39, 3.24, 5.5], [4.52, 6.34, 5.45], [-3.42, 4.37, 5.4], [-7.38, 4.3, 7.96], [-0.4, 0.1, 10.91], [-5.01, 2.66, 7.92], [-6.74, 7.07, 8.14], [-7.52, 10.17, 7.93], [-9.47, 6.19, 7.93], [-4.09, 7.18, 8.49], [-3.16, 4.68, 7.99], [2.84, 6.22, 7.69], [1.51, 3.03, 7.72], [-1.38, 6.8, 8.37], [-7.5, 7.18, 10.87], [-6.93, 4.38, 10.82], [-2.73, 8.32, 10.87], [-5.5, 9.26, 10.79], [1.63, 2.04, 10.82], [-8.33, 10.04, 10.82], [-9.61, 5.3, 10.84], [0.8, 4.81, 10.9], [-0.0, 7.62, 10.89], [-1.21, 2.82, 10.89], [2.72, 6.84, 10.79], [-1.94, 5.64, 10.88], [-4.77, 6.48, 10.95], [-3.92, 3.6, 10.81], [-0.71, 4.06, 8.54], [-0.53, 1.18, 8.1]], "top_of_the_easiest_route_A": [[-6.84, 4.75, 23.86], [-3.06, 8.53, 23.86], [-11.8, 5.64, 23.96], [-9.94, 7.49, 23.96], [0.02, 4.35, 0.05], [-1.68, 2.67, 0.04], [0.07, 7.65, 20.4], [0.88, 4.84, 20.41], [-2.72, 8.46, 20.39], [-1.93, 5.66, 20.37], [-1.14, 2.86, 20.42], [-5.54, 9.25, 20.35], [-4.74, 6.47, 20.36], [-3.93, 3.65, 20.37], [2.88, 6.84, 20.41], [-8.33, 10.06, 20.38], [-7.52, 7.26, 20.35], [-6.74, 4.45, 20.39], [-10.32, 8.06, 20.36], [-9.53, 5.26, 20.32], [-12.33, 6.05, 20.37], [-4.31, 2.05, 21.84], [2.48, 5.23, 21.94], [-1.12, 8.83, 21.93], [-0.34, 6.02, 21.84], [0.49, 3.23, 21.89], [-3.97, 9.68, 21.79], [-3.15, 6.85, 21.8], [-2.37, 4.08, 21.85], [-1.52, 1.22, 21.89], [-6.73, 10.42, 21.82], [-5.95, 7.66, 21.87], [-5.14, 4.86, 21.81], [-8.71, 8.44, 21.81], [-7.97, 5.68, 21.79], [-10.72, 6.43, 21.77], [-3.83, 6.52, 0.21], [-0.23, 8.9, 1.35], [-1.0, 6.49, 0.24], [-4.47, 9.22, 0.33], [-8.41, 5.08, 0.23], [-7.11, 9.76, 0.19], [-6.54, 7.14, 0.32], [2.37, 4.18, 0.43], [1.74, 6.92, 0.22], [0.64, 2.03, 0.43], [4.48, 6.3, 0.42], [-3.81, 3.68, 0.26], [-2.59, 8.13, 2.09], [-5.35, 5.38, 2.05], [-8.21, 8.48, 1.93], [-5.76, 10.9, 1.92], [-2.86, 2.07, 1.93], [0.63, 5.55, 1.97], [-5.53, 5.33, 4.42], [-2.5, 8.3, 4.49], [-5.43, 11.34, 4.22], [-8.51, 8.19, 4.24], [0.48, 5.3, 4.34], [-2.45, 2.39, 4.25], [-2.46, 8.32, 6.97], [-5.35, 5.33, 6.8], [-8.49, 8.24, 6.63], [-5.54, 11.39, 6.66], [-2.32, 2.58, 6.64], [0.52, 5.27, 6.73], [-5.24, 4.99, 9.15], [-3.46, 9.69, 8.94], [-5.5, 11.02, 9.0], [-8.73, 8.33, 9.08], [-0.66, 3.92, 8.62], [-2.69, 2.33, 8.96], [-4.37, 2.02, 13.12], [2.45, 5.22, 13.14], [-1.14, 8.82, 13.13], [-0.36, 6.03, 13.18], [0.46, 3.2, 13.16], [-3.93, 9.63, 13.15], [-3.14, 6.82, 13.15], [-2.34, 4.03, 13.12], [-1.56, 1.22, 13.16], [-6.74, 10.43, 13.13], [-5.95, 7.65, 13.11], [-5.14, 4.82, 13.14], [-8.74, 8.43, 13.15], [-7.94, 5.63, 13.1], [-10.73, 6.42, 13.14], [0.05, 7.64, 14.61], [0.85, 4.83, 14.62], [-2.74, 8.44, 14.6], [-1.95, 5.64, 14.62], [-1.16, 2.84, 14.61], [-5.55, 9.25, 14.6], [-4.76, 6.44, 14.6], [-3.95, 3.64, 14.59], [2.84, 6.84, 14.61], [-8.35, 10.04, 14.6], [-7.54, 7.24, 14.59], [-6.75, 4.44, 14.59], [-10.35, 8.04, 14.61], [-9.54, 5.24, 14.59], [-12.35, 6.04, 14.6], [-4.34, 2.04, 16.04], [2.46, 5.24, 16.05], [-1.14, 8.84, 16.04], [-0.34, 6.04, 16.06], [0.46, 3.24, 16.05], [-3.94, 9.64, 16.03], [-3.14, 6.84, 16.04], [-2.34, 4.04, 16.04], [-1.54, 1.24, 16.05], [-6.74, 10.44, 16.03], [-5.94, 7.64, 16.03], [-5.14, 4.84, 16.03], [-8.74, 8.44, 16.04], [-7.94, 5.64, 16.02], [-10.74, 6.44, 16.03], [0.06, 7.65, 17.5], [0.86, 4.84, 17.51], [-2.74, 8.45, 17.49], [-1.94, 5.64, 17.5], [-1.14, 2.84, 17.5], [-5.54, 9.25, 17.48], [-4.74, 6.45, 17.48], [-3.94, 3.64, 17.49], [2.86, 6.84, 17.5], [-8.34, 10.05, 17.49], [-7.54, 7.25, 17.48], [-6.74, 4.44, 17.48], [-10.34, 8.05, 17.49], [-9.54, 5.25, 17.47], [-12.35, 6.05, 17.49], [-4.33, 2.04, 18.95], [2.47, 5.25, 18.96], [-1.13, 8.85, 18.96], [-0.33, 6.05, 18.95], [0.47, 3.25, 18.96], [-3.93, 9.65, 18.92], [-3.13, 6.85, 18.93], [-2.33, 4.04, 18.95], [-1.53, 1.25, 18.96], [-6.73, 10.45, 18.93], [-5.93, 7.65, 18.93], [-5.13, 4.84, 18.93], [-8.73, 8.45, 18.93], [-7.93, 5.64, 18.92], [-10.74, 6.45, 18.92], [-5.24, 9.01, 7.42], [-7.69, 4.46, 3.25], [-3.27, 6.09, 3.3], [-4.57, 3.28, 3.31], [-6.41, 7.33, 3.25], [-7.65, 10.4, 3.24], [-9.65, 6.38, 2.49], [-4.47, 9.26, 3.27], [-0.52, 1.27, 2.9], [-1.36, 4.08, 2.42], [2.54, 6.24, 3.31], [1.5, 3.27, 3.01], [-0.5, 7.33, 3.39], [-4.56, 7.41, 5.56], [-6.5, 3.3, 5.58], [-1.56, 6.27, 5.68], [-3.52, 10.28, 5.71], [-10.49, 7.29, 5.35], [-6.5, 9.3, 5.38], [-7.59, 6.15, 5.62], [2.6, 4.33, 5.47], [1.42, 7.44, 5.49], [-0.34, 3.24, 5.29], [4.6, 6.39, 5.35], [-3.43, 4.41, 5.43], [-7.35, 4.35, 7.99], [-0.39, 0.08, 10.92], [-5.0, 2.69, 7.94], [-6.73, 7.12, 8.17], [-7.58, 10.2, 7.92], [-9.5, 6.22, 7.96], [-3.99, 7.16, 8.48], [-0.54, 1.18, 8.25], [-2.98, 4.67, 8.04], [2.99, 6.41, 7.39], [1.37, 2.93, 7.59], [-1.05, 6.7, 8.37], [-7.53, 7.21, 10.86], [-6.9, 4.38, 10.82], [-2.73, 8.35, 10.88], [-5.5, 9.26, 10.8], [1.61, 2.02, 10.85], [-8.37, 10.04, 10.83], [-9.61, 5.28, 10.85], [0.61, 4.76, 11.05], [-0.0, 7.55, 10.83], [-1.22, 2.78, 10.86], [1.44, 5.34, 8.89], [-1.99, 5.64, 10.84], [-4.78, 6.51, 10.94], [-3.94, 3.56, 10.8], [-3.24, 0.84, 10.84]]}, "notes_on_the_results": {"doubts": ["For the Al interstitial, at the interface: in this narrow cell it can travel through its periodic image, by a closed row of displaced atoms or by leaving a part of itself behind, which is no lone defect's route. Such forms, and the hops whose proposed paths do so, were set aside. ", "For the Al interstitial, at the interface: its lowest form has an atom on another element's site, and might come apart.", "For the Al interstitial, in the perfect crystal: its lowest form has an atom on another element's site, and might come apart."]}, "run_times": ["search for forms and paths on the learned potential PET-MAD, 2 runs (199 atoms): 1,589 to 4,962 s each on 16 vCPUs (AMD EPYC, Intel Xeon).", "r²SCAN relaxations of forms, paths and saddles in the DFT code, 22 runs (199 atoms): 244 to 4,404 s each on 16 vCPUs (AMD EPYC, AMD EPYC 9755, Intel Xeon, Intel Xeon 6975P-C, Intel Xeon Platinum 8259CL, Intel Xeon Platinum 8488C).", "search for forms and paths on the learned potential PET-MAD, 13 runs (97 to 199 atoms): 4 to 1,956 s each on 8 vCPUs (AMD EPYC, Intel Xeon).", "r²SCAN single point, with a search for lower electronic states, in the DFT code (199 atoms): 1,317 s on 16 vCPUs (AMD EPYC).", "r²SCAN single point, with a search for lower electronic states, in the DFT code, in which at least one calculation stopped for want of memory, 3 runs: 178 to 299 s each on 16 vCPUs (AMD EPYC, AMD EPYC 9755).", "r²SCAN single point, with a search for lower electronic states, in the DFT code, 8 runs (198 to 199 atoms): 61 to 64 s each on one H100.", "PBEsol stresses of the perfect crystal, for its lattice, in the DFT code (6 atoms): 51 s on 16 vCPUs (AMD EPYC).", "PBEsol single point, with a search for lower electronic states, in the DFT code, 2 runs (199 atoms): 32 to 35 s each on one H100.", "RPBE stresses of the perfect crystal, for its lattice, in the DFT code (6 atoms): 49 s on 16 vCPUs (AMD EPYC).", "RPBE single point, with a search for lower electronic states, in the DFT code, 2 runs (199 atoms): 32 s each on one H100.", "PBEsol single point, with a search for lower electronic states, in the DFT code (198 atoms): 676 s on 16 vCPUs (AMD EPYC).", "RPBE single point, with a search for lower electronic states, in the DFT code (198 atoms): 931 s on 16 vCPUs (AMD EPYC).", "r²SCAN relaxations of forms, paths and saddles in the DFT code, 5 runs (97 atoms): 185 to 1,784 s each on 8 vCPUs (AMD EPYC, Intel Xeon).", "r²SCAN single point, with a search for lower electronic states, in the DFT code, 6 runs (96 to 97 atoms): 359 to 665 s each on 8 vCPUs (AMD EPYC, Intel Xeon).", "PBEsol single point, with a search for lower electronic states, in the DFT code, 3 runs (96 to 97 atoms): 225 to 239 s each on 8 vCPUs (AMD EPYC, Intel Xeon).", "RPBE single point, with a search for lower electronic states, in the DFT code, 3 runs (96 to 97 atoms): 230 to 293 s each on 8 vCPUs (AMD EPYC, Intel Xeon)."]}